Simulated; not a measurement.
{"formula": "In(TeO3)Br", "space_group": "P2_1/c", "property": "effective masses", "method": {"name": "r²SCAN+rVV10 without spin–orbit coupling or phonons, as the bare bands' conductivity masses, averaged over each edge's carriers at 300 K", "program": "The DFT code and BoltzTraP2 26.3.1", "known_error": "We have no test on bands as narrow as its holes', whose masses depend strongly on the functional, and whose real carriers often hop as small polarons, while in our tests the electrons' masses of 12 semiconductors were 8% off HSE06's."}, "notes": ["The layers lie in the bc plane.", "A carrier's mass is the harmonic mean over directions.", "The distance to the next band is the least at one k-point, among the states within 0.1 eV of the edge.", "Spin–orbit coupling on its heavy atoms can change the masses markedly.", "Coordinates of k are in the reciprocal axes of the conventional cell.", "The remaining notes are on the crystal's structure and ground state.", "The gap in r²SCAN+rVV10 is typically 20 to 30% too narrow, by our tests."], "structure": {"cell": {"a": 8.557, "b": 6.874, "c": 7.219, "beta": 103.05}, "sites": [["In", "4e", 0.1714, 0.2496, 0.2963], ["Te", "4e", 0.196, 0.7281, 0.5526], ["Br", "4e", 0.414, 0.2081, 0.6127], ["O", "4e", 0.0298, 0.2141, 0.5083], ["O", "4e", 0.1733, 0.5552, 0.7498], ["O", "4e", 0.176, 0.5544, 0.3444]], "relaxed_in": "r²SCAN+rVV10", "starting_structure": "a calculated one from the Materials Project"}, "values": {"electron_mass_mₑ": 0.97, "electron_masses_by_direction_mₑ": {"at 12° from the normal to the bc plane": 0.69, "at 12° from c": 1.0, "along b": 1.4}, "electron_mass_within_layers_mₑ": 1.2, "electron_density_of_states_mass_mₑ": 1.9, "effective_density_of_conduction_states_at_300_K_per_cm3": 6.5e+19, "conduction_bottom_at": "zone-boundary point k = (0.5, 0, 0)", "distance_to_the_next_conduction_band_eV": 0.0, "hole_mass_mₑ": 3.5, "hole_masses_by_direction_mₑ": {"along b": 2.1, "at 12° from the normal to the ab plane": 2.9, "at 12° from a": 20}, "hole_mass_within_layers_mₑ": 2.6, "hole_density_of_states_mass_mₑ": 4.9, "effective_density_of_valence_states_at_300_K_per_cm3": 2.7e+20, "valence_top_at": "Γ", "distance_to_the_next_valence_band_eV": 0.04}, "ground_state": {"method": "r²SCAN+rVV10", "program": "dft", "energy_above_hull_meV_per_atom": 0, "magnetic_order": "none"}, "run_times": {"this_property": ["r²SCAN+rVV10 single point with band energies, 6 runs (24 atoms, 24 k-points): from 12 s (bands at 40 k-points) to 33 s (bands at 255 k-points) on 16 vCPUs (AMD EPYC), summing to 2.8 min.", "r²SCAN+rVV10 single point with band energies (24 atoms, 24 k-points, bands at 1 k-point): 17 s on 4 vCPUs (AMD EPYC).", "BoltzTraP2, band interpolation and Boltzmann transport (24 atoms, 9 bands, 789 irreducible k-points): 21 s on 4 vCPUs (AMD EPYC).", "Together these used 47 vCPU-minutes."]}}